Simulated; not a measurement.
{"formula": "(NH4)2HAsO4", "space_group": "P2_1/c", "property": "effective masses", "method": {"name": "r²SCAN+rVV10 without spin–orbit coupling or phonons, as the bare bands' conductivity masses, averaged over each edge's carriers at 300 K", "program": "The DFT code and BoltzTraP2 26.3.1"}, "notes": ["A carrier's mass is the harmonic mean over directions.", "The distance to the next band is the least at one k-point, among the states within 0.1 eV of the edge.", "A density-of-states mass gives the effective density of states at 300 K, and can lie under the conductivity mass where a band isn't parabolic.", "The remaining notes are on the crystal's structure and ground state.", "In a crystal of molecules, the gap in r²SCAN+rVV10 was typically 35 to 45% narrower than by G₀W₀ in our tests."], "caution": "Some of these results are doubtful; see the notes after them.", "values": {"electron_mass_mₑ": 0.51, "electron_masses_by_direction_mₑ": {"at 4° from the normal to the bc plane": 0.52, "across that direction": 0.51}, "electron_density_of_states_mass_mₑ": 0.51, "effective_density_of_conduction_states_at_300_K_per_cm3": 9e+18, "conduction_bottom_at": "Γ", "distance_to_the_next_conduction_band_eV": 1.19, "hole_mass_mₑ": 21, "hole_masses_by_direction_mₑ": {"along b": 18, "at 10° from c": 20, "at 10° from the normal to the bc plane": 28}, "hole_density_of_states_mass_mₑ": 16, "effective_density_of_valence_states_at_300_K_per_cm3": 1.6e+21, "valence_top_at": "Γ", "distance_to_the_next_valence_band_eV": 0.0}, "structure": {"cell": {"a": 10.895, "b": 6.826, "c": 7.955, "beta": 109.17}, "sites": [["N", "4e", 0.0499, 0.1148, 0.2074], ["N", "4e", 0.3772, 0.1159, 0.1547], ["H", "4e", 0.0014, 0.1201, 0.2995], ["H", "4e", 0.0166, 0.6632, 0.4119], ["H", "4e", 0.0841, -0.0237, 0.1949], ["H", "4e", 0.1259, 0.2162, 0.2445], ["H", "4e", 0.3277, 0.6197, 0.9425], ["H", "4e", 0.3238, 0.1094, 0.0194], ["H", "4e", 0.333, 0.2142, 0.2154], ["H", "4e", 0.3809, -0.0216, 0.2114], ["H", "4e", 0.4707, 0.1646, 0.1684], ["As", "4e", 0.2523, 0.6036, 0.1845], ["O", "4e", 0.1136, 0.7313, 0.108], ["O", "4e", 0.2375, 0.1008, 0.7929], ["O", "4e", 0.2976, 0.5141, 0.0088], ["O", "4e", 0.3742, 0.7544, 0.8121]], "relaxed_in": "r²SCAN+rVV10", "starting_structure": "a measured one from the Crystallography Open Database"}, "ground_state": {"method": "r²SCAN+rVV10", "program": "dft", "energy_above_hull_meV_per_atom": 8, "magnetic_order": "none"}, "notes_on_the_results": {"on_the_method": {"known_error": "We have no test on crystals of molecules or on bands as narrow as its holes', whose masses depend strongly on the functional, and whose real carriers often hop as small polarons."}}, "run_times": {"this_property": ["r²SCAN+rVV10 single point with band energies, 5 runs (64 atoms, 18 k-points): from 17 s (bands at 33 k-points) to 2.7 min (bands at 320 k-points) on 16 vCPUs (Intel Xeon), summing to 7.0 min.", "BoltzTraP2, band interpolation and Boltzmann transport (64 atoms, 13 bands, 325 irreducible k-points): 5 s on 4 vCPUs (AMD EPYC).", "Together these used 1.9 vCPU-hours."]}}